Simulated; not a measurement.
{"formula": "CsKI2", "space_group": "R-3m", "property": "refractive index and optical absorption", "method": {"name": "r²SCAN+rVV10 by independent particles, moved to HSE06's gap, without excitons, local fields, phonons or spin–orbit coupling", "program": "dft", "known_error": "In our tests on 54 crystals with direct gaps over 1.2 eV, it missed the refractive index measured below the gap by 3% on average, while Abbe numbers were about a quarter too high, and absorption near the edge was often only half the measured."}, "notes": ["The onsets rest on HSE06's gap, which is too narrow in such halides, and leave out excitons, which lower a real edge and so take back part of that error. In our tests on five, that gap lay from 1.5 eV under the measured edge of absorption to 0.3 above it.", "The remaining notes are on the crystal's structure and ground state.", "The gap of a halide in r²SCAN+rVV10 is typically 25 to 35% too narrow, by our tests.", "With spin–orbit coupling a gap in r²SCAN+rVV10 is usually too narrow, so it needn't be nearer the real one than the gap without."], "caution": "Some of these results are doubtful; see the notes after them.", "values": {"refractive_index_at_long_wavelengths": 1.72, "electronic_permittivity": 2.94, "refractive_index_at_589_nm": 1.75, "refractive_index_at_589_nm_by_polarisation": {"across c": 1.75, "along c": 1.76}, "birefringence_at_long_wavelengths": 0.006, "birefringence_at_589_nm": 0.007, "abbe_number": 27, "onset_of_direct_absorption_at_1_per_μm_eV": 4.96, "onset_above_band_gap_eV": 0.03, "onset_of_direct_absorption_at_10_per_μm_eV": 5.56, "direct_absorption_at_589_nm_per_μm": 0, "efficiency_of_an_ideal_solar_cell_0.5_μm_thick_by_direct_absorption_percent": 0.0}, "structure": {"cell": {"a": 5.151, "c": 25.747}, "sites": [["Cs", "3a", 0, 0, 0], ["K", "3b", 0, 0, 0.5], ["I", "6c", 0, 0, 0.2412]], "relaxed_in": "r²SCAN+rVV10", "starting_structure": "a calculated one from the Alexandria database"}, "ground_state": {"method": "r²SCAN+rVV10", "program": "dft", "energy_above_hull_meV_per_atom": 28, "magnetic_order": "none"}, "notes_on_the_results": {"notes": ["Every transition is moved up by 0.51 eV, which makes the least direct gap 4.94 eV, as in HSE06. That is also its band gap.", "The transition across r²SCAN+rVV10's least direct gap, at Γ, is allowed: its Kane energy 2|p|²/m is 7.54 eV, as a mean over polarisations (7.2 across c and 8.3 along c). That is summed over the 3 transitions within about 0.03 eV of the lowest.", "The polarisations' onsets lie close together: their spread, from where one reaches 1 per μm to where all do, is 0.02 eV.", "Up to 12 eV, the mean ε₂, smoothed by 0.1 eV, has peaks of 4.3 at 7.0 eV, 5.3 at 8.6 eV and 1.2 at 11.6 eV.", "Spin–orbit coupling, which is left out, narrows the least direct gap by 0.34 eV, and may move the onsets by as much."]}, "run_times": {"this_property": ["HSE06 single point (4 atoms, 32 k-points): 9 s on 16 vCPUs (Intel Xeon).", "r²SCAN+rVV10 single point with independent-particle optics (4 atoms, 108 k-points, 59 bands, k·p interpolation between the k-points): 22 s on 4 vCPUs (Intel Xeon).", "r²SCAN+rVV10 single point with independent-particle optics (4 atoms, 108 k-points, 1 k-point for the optics, 15 empty bands): 14 s on 4 vCPUs (Intel Xeon).", "Together these used 4.8 vCPU-minutes."]}}